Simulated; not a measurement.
{"formula": "Y3IrIn3Ge2", "space_group": "P-62m", "property": "Mössbauer parameters", "of": {"nucleus": "193Ir"}, "method": {"name": "r²SCAN", "program": "dft", "known_error": "These runs use's own PAW data, which differ from the ground state's."}, "notes": ["Spin–orbit coupling is left out, which can move the gradients at and beside Ir and In. In our tests it moved some heavy elements' by next to nothing, and Bi's in Bi₂Se₃ by over half."], "structure": {"cell": {"a": 7.273, "c": 4.321}, "sites": [["Y", "3f", 0.4046, 0, 0], ["Ir", "1a", 0, 0, 0], ["In", "3g", 0.7572, 0, 0.5], ["Ge", "2d", "1/3", "2/3", 0.5]], "relaxed_in": "r²SCAN", "starting_structure": "a calculated one from the Alexandria database"}, "values": {"sites": {"Ir": {"isomer_shift_mm_per_s": 0.07, "quadrupole_splitting_mm_per_s": 0.91, "Vzz_1e21_V_per_m2": 5.87, "asymmetry": 0, "Vzz_axis": "along c"}}}, "ground_state": {"method": "r²SCAN", "program": "dft", "energy_above_hull_meV_per_atom": 0, "magnetic_order": "none"}, "notes_on_the_results": {"notes": ["The parameters are for atoms at rest. Velocities are for the γ ray of 73 keV. The splitting has the sign of eQVzz, for the ground level's tabulated quadrupole moment Q of +751 mb (Stone, IAEA, INDC(NDS)-0833, 2021).", "By Löwdin's projections in the DFT code, Ir's d orbitals hold 8.13 electrons, and dxy + dx²−y² − (dxz + dyz)/2 − dz² is +0.12, with z along the axis of Vzz. These counts move charge from anions to cations, so they compare only between sites with like neighbours, and to about 0.03 electron. A positive imbalance makes Vzz more positive, but uneven p orbitals, which aren't counted, often outweigh it.", "The isomer shift is against Ir metal, from the density at the nucleus by a straight line that is fitted to the measured shifts of 7 sites. So few sites make the known error itself unsure, and five of them are complex ions, which we calculated in salts of our own choice."]}, "run_times": {"this_property": ["r²SCAN single point with electric field gradients (9 atoms, 2,299 k-points): 56 s on 4 vCPUs (Intel Xeon).", "r²SCAN single point with electric field gradients on a coarser k-mesh as a check (9 atoms, 1,215 k-points): 50 s on 4 vCPUs (Intel Xeon).", "r²SCAN single point (9 atoms, 588 k-points): 38 s on 4 vCPUs (AMD EPYC).", "Together these used 9.6 vCPU-minutes."]}}